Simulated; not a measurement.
{"formula": "Ca6AgAu2", "space_group": "Immm", "property": "Mössbauer parameters", "of": {"nucleus": "197Au"}, "method": {"name": "r²SCAN", "program": "dft", "known_error": "Those of linear gold(I) were 11 to 38% too small, and those of square-planar gold(III) up to 1.9 mm/s off, most of all where the measured one is near zero."}, "notes": ["Spin–orbit coupling is left out, which can move the gradients at and beside Au. In our tests it moved some heavy elements' by next to nothing, and Bi's in Bi₂Se₃ by over half.", "The line was fitted to shifts from −1.47 to +2.45 mm/s, so one outside that range may be further off."], "values": {"sites": {"Au1": {"isomer_shift_mm_per_s": null, "quadrupole_splitting_mm_per_s": 0.92, "Vzz_1e21_V_per_m2": 8.68, "asymmetry": 0.12, "Vzz_axis": "along c"}, "Au2": {"isomer_shift_mm_per_s": null, "quadrupole_splitting_mm_per_s": 0.9, "Vzz_1e21_V_per_m2": 8.37, "asymmetry": 0.27, "Vzz_axis": "along a"}}}, "structure": {"cell": {"a": 9.702, "b": 10.101, "c": 11.138}, "sites": [["Ca", "8l", 0, 0.1909, 0.2454], ["Ca", "8m", 0.3145, 0, 0.3429], ["Ca", "8n", 0.2862, 0.1751, 0], ["Ag", "2a", 0, 0, 0], ["Ag", "2c", 0.5, 0.5, 0], ["Au", "4g", 0, 0.3103, 0], ["Au", "4j", 0.5, 0, 0.1333]], "relaxed_in": "r²SCAN", "starting_structure": "a calculated one from the Alexandria database"}, "ground_state": {"method": "r²SCAN", "program": "dft", "energy_above_hull_meV_per_atom": 44, "magnetic_order": "none"}, "notes_on_the_results": {"notes": ["The parameters are for atoms at rest. Velocities are for the γ ray of 77.3 keV. The splitting has the sign of eQVzz, for the ground level's tabulated quadrupole moment Q of +547 mb (Stone, IAEA, INDC(NDS)-0833, 2021). A site's number counts its element's sites in the structure's order.", "At Au1 the isomer shift comes out as +7.17 mm/s.", "At Au2 the isomer shift comes out as +6.92 mm/s.", "By Löwdin's projections in the DFT code, Au1's d orbitals hold 9.68 electrons, and dxy + dx²−y² − (dxz + dyz)/2 − dz² is +0.01, with z along the axis of Vzz; Au2's d orbitals hold 9.68 electrons, and dxy + dx²−y² − (dxz + dyz)/2 − dz² is 0.00, with z along the axis of Vzz. These counts move charge from anions to cations, so they compare only between sites with like neighbours, and to about 0.03 electron. A positive imbalance makes Vzz more positive, but uneven p orbitals, which aren't counted, often outweigh it.", "The isomer shift is against a source in Pt, from the density at the nucleus by a straight line that is fitted to the measured shifts of 12 sites. It misses those by nearly a fifth of their range, so the shift isn't given as a value."]}, "run_times": {"this_property": ["r²SCAN single point with electric field gradients (18 atoms, 7×7×7 k-mesh): 5.0 min on 4 vCPUs (Intel Xeon).", "r²SCAN single point with electric field gradients on a coarser k-mesh as a check (18 atoms, 192 k-points): 2.9 min on 4 vCPUs (Intel Xeon).", "r²SCAN single point (18 atoms, 192 k-points): 51 s on 16 vCPUs (Intel Xeon).", "Together these used 45 vCPU-minutes."]}}